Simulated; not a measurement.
{"formula": "CaSeO4", "space_group": "I4_1/a", "property": "point defect", "of": {"defect": "Li on Ca's site"}, "method": {"name": "HSE06 supercell at one k-point, with the atoms held where r²SCAN left them after a search in PBEsol, and corrected for its size", "program": "VASP 6.6.1, with our DFT code for the band gap and the permittivities, and pydefect 0.10.1 for the correction", "known_error": "Only two deep acceptors' levels were checked, which were 0.06 and 0.13 eV deeper than measured; it binds localised holes less deeply than our study in r²SCAN, by up to 2 eV in the widest gaps."}, "notes": ["Charges from +1 to −1 were calculated, in a supercell of 60 atoms whose images lie 9.9 Å apart. There, at one mean-value k-point, away from Γ, VASP relaxed 13 defect structures with PBEsol, and then, with r²SCAN, the best at each charge that the defect held. A relaxation stops, often at its first step in the second functional, once it is predicted to gain under 4 meV more in the first or 8 meV in the second, and that gain is counted. One that runs out of steps may have up to 50 meV left. The size correction (after Kumagai and Oba) uses a static permittivity of 8.7 to 10.1 by axis.", "This Li has no valence electron left to give once the defect's charge is −1, so at +1 the further holes are on the host's atoms. Only the nearest neighbours are listed, so longer bonds may be left out.", "The remaining notes are on the crystal's structure and ground state.", "The gap in r²SCAN is typically 20 to 30% too narrow, by our tests."], "caution": "Some of these results are doubtful; see the notes after them.", "values": {"host_band_gap_eV": 5.78, "stable_charges": [1, -1], "transition_levels": [{"charges": "+1/-1", "above_valence_band_eV": 1.14, "below_conduction_band_eV": 4.64}]}, "structure": {"origin_choice": 2, "cell": {"a": 5.055, "c": 11.631}, "sites": [["Ca", "4a", 0, 0.25, 0.125], ["Se", "4b", 0, 0.25, 0.625], ["O", "16f", 0.1319, 0.009, 0.7014]], "relaxed_in": "r²SCAN", "starting_structure": "a calculated one from the Materials Project"}, "ground_state": {"method": "r²SCAN", "program": "our DFT code", "energy_above_hull_meV_per_atom": 0, "magnetic_order": "none"}, "notes_on_the_results": {"notes": ["VASP then ran HSE06 on three of the defect's structures and on the perfect cell, with the atoms held. Those are the states that were stable in r²SCAN or might become so, and the hybrid hasn't tested any other charge. The valence-band top is the perfect cell's highest level, moved by r²SCAN's step from its k-point to the true top, and the gap of 5.8 eV is HSE06's by our DFT code.", "As the Fermi level rises through the gap, the defect's charge goes from +1 to −1. (+1/−1) lies 1.14 eV above the valence-band top and 4.64 eV below the conduction-band bottom. It takes more than one electron at once (negative U), and there the charge 0 lies 0.35 eV higher.", "Counting from the valence-band top, the study from r²SCAN's energies, in the same gap, has (+1/0) unsettled at 0.76 eV; (0/−1) at 1.49 eV. That study's energy at a charge of 0 isn't plain r²SCAN's, whose self-interaction tends to spread a carrier. The trapped hole's energy is taken from its orbital, as calculated in the same structure without that carrier.", "At a charge of −1, it has 5 O at 2.14 to 2.59 Å, where Ca had 8 O at 2.44 to 2.50 Å (of which 3 O are now 2.69 to 2.96 Å away), and lies 0.4 Å off the site. At a charge of +1, it has 5 O at 1.99 to 2.51 Å, where Ca had 8 O at 2.44 to 2.50 Å (of which 3 O are now 2.79 to 2.94 Å away), and lies 0.6 Å off the site, and one O atom has moved 1.1 Å off its site, and two O have formed a bond of 1.44 Å.", "At a charge of 0, HSE06 leaves a force of 0.8 eV/Å, net of any in the perfect cell, on an atom of a localised state that misses being stable by 0.35 eV, so that state might gain up to some tenths of an eV by relaxing. With self-interaction taken out, the study in r²SCAN traps a hole 1.49 eV from the valence-band top, at a charge of 0. Methods can differ by half an eV or more on such a carrier, even on one structure.", "HSE06 often makes so wide a gap too narrow, by a few tenths of an eV or, in the widest, by over 2 eV, so levels may lie further from one edge or both than is given, and one just inside the true gap may be missed.", "Another form of this crystal is 1 meV per atom lower, so this one may be unstable to a distortion that this supercell can't hold."]}, "run_times": {"this_property": ["Our DFT code, r²SCAN single point (12 atoms, 75 k-points): 6 s on 4 vCPUs (AMD EPYC).", "Our DFT code, HSE06 single point with band energies (12 atoms, 32 k-points, bands at 1 k-point): 21 s on 16 vCPUs (AMD EPYC).", "Our DFT code, r²SCAN single point with band energies (12 atoms, 128 k-points, bands at 4 k-points): 9 s on 4 vCPUs (AMD EPYC).", "Our DFT code, r²SCAN DFPT Γ-point phonons, permittivity and Born charges with their ground state (12 atoms, 75 k-points, further k-points of its own for the field's response): 24 s on 16 vCPUs (Intel Xeon).", "pydefect, finite-size charge corrections, 24 runs: 2 to 4 s each on 4 vCPUs, summing to 56 s.", "Its runs, timed or not, include those on the perfect crystal, and the semilocal search for the defect's structures."]}}